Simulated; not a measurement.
{"formula": "Lu2ReC2", "space_group": "Pnma", "property": "orbital make-up of the electronic states", "method": {"name": "r²SCAN, with Löwdin's projections of the states", "program": "our DFT code", "known_error": "In our tests on 61 crystals, our DFT code and VASP agreed within 0.05 eV on a centre and 1 point on a share nine times in ten, but another choice of orbitals often changes a share by 10 to 60% of itself, and typically moves a centre by 0.1 eV, or by 0.3 for an early metal's d and 0.7 for a metal's p."}, "notes": ["Our DFT code projects the states on free atoms' orbitals, made orthogonal by Löwdin's method, and our own script averages over energy, so counts and shares are approximate.", "A shell's centre is the mean energy of the middle 80% of its filled states, over all its element's atoms, and its marks are the means around their 10% and 90% points. Its count includes its share of the bonds, so a formally empty shell has one too.", "Energies are from the Fermi level, and states are counted down to −12 eV, or −17 for Lu 5d and C 2p. A shell may have gaps between its marks, so its centre is a mean and needn't be a level. Weight in a distant band can pull a mark far out, and the centre too.", "Densities of states are of both spins, and are converged to about 5%, except beside narrow peaks and in dips. Those at the Fermi level are averaged over about 0.1 eV, so beside a steep edge they take in its tail.", "The rest of the states lies in shells that aren't named, such as most elements' outer s, or in no orbital, as between the atoms. Most metals' empty p shells aren't projected on, so their neighbours' counts and shares take in part of that weight.", "The d shell of Lu is wide enough to take in part of the neighbours' states, so its weight in the filled states and at the Fermi level can be too high.", "r²SCAN puts Lu's filled 4f levels too high, so their centre is too shallow.", "These states are calculated without spin–orbit coupling, which would split Lu 4f and Re 5d."], "structure": {"cell": {"a": 6.439, "b": 4.959, "c": 9.621}, "sites": [["Lu", "4c", 0.0371, 0.25, 0.2172], ["Lu", "4c", 0.1754, 0.25, 0.5582], ["Re", "4c", 0.2141, 0.25, 0.8707], ["C", "4c", 0.3282, 0.25, 0.055], ["C", "4c", 0.4456, 0.25, 0.7411]], "relaxed_in": "r²SCAN", "starting_structure": "a calculated one from the Materials Project"}, "values": {"filled_shells": {"Lu 5d": {"electrons_per_atom": 2.1, "centre_eV": null, "lower_mark_eV": null, "upper_mark_eV": -0.6}, "Lu 4f": {"electrons_per_atom": 14.0, "centre_eV": -4.3, "lower_mark_eV": -4.4, "upper_mark_eV": -4.1}, "Re 5d": {"electrons_per_atom": 5.6, "centre_eV": -3.35, "lower_mark_eV": -7.0, "upper_mark_eV": -1.0}, "C 2p": {"electrons_per_atom": 3.3, "centre_eV": -3.63, "lower_mark_eV": -5.6, "upper_mark_eV": -1.5}}, "states_at_the_fermi_level_per_eV_per_atom": 0.32, "mean_states_per_eV_per_atom_in_ranges_from_the_fermi_level": {"−1.5 to 0 eV": 0.39, "−0.3 to 0 eV": 0.33, "0 to 0.3 eV": 0.23, "0 to 1.5 eV": 0.35}, "shares_at_the_fermi_level_percent": {"Lu 5d": 47, "Re 5d": 23, "C 2p": 15, "Lu 4f": 1, "the rest": 14}, "states_at_the_fermi_level_per_eV_per_atom_of_its_element": {"Lu 5d": 0.38, "Lu 4f": 0.005, "Re 5d": 0.37, "C 2p": 0.12}}, "ground_state": {"method": "r²SCAN", "program": "our DFT code", "energy_above_hull_meV_per_atom": 0, "magnetic_order": "none"}, "notes_on_the_results": {"notes": ["Part of Lu 5d lies far down, among the s bands, which pull its lower mark down to −9.8 eV, and can pull its centre too, which comes out at −3.21 eV, so neither is given as a value.", "Within 1.5 eV of the Fermi level the density of states, per eV and atom and averaged over about 0.1 eV, is highest (0.56) at −0.80 eV. It stays above half of that from −1.48 to +0.08 eV. Within 1.5 eV of the Fermi level it is lowest (0.16) at +0.35 eV."]}, "run_times": {"this_property": ["Our DFT code, r²SCAN single point with density of states (20 atoms, 168 k-points, 910-point k-mesh for the density of states): 45 s on 16 vCPUs (AMD EPYC)."]}}